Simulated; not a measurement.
{"series": "Loss of NMe2 from Se(NMe2)Z as a radical, in the gas", "what_changes": "the ligand Z, which stays", "about": "These values are gathered from the members' own records, and the series may have further members that aren't given here. A pair of members is compared in the methods that have both. The methods disagree on it if two put it in opposite orders, each by more than any stated margin, and it's otherwise too close to tell if one is within that margin. Signs are counted likewise. A percentage is null where the mean size is within the margin. Agreement between methods doesn't show that they're right.", "quantities": [{"quantity": "the reaction's enthalpy at 298 K, in kJ/mol", "methods_and_checks": ["Single points, in Gaussian bases, on PBE0-D3(BJ) structures, with shared vibrational and spin–orbit terms. CCSD(T) is in a triple-zeta basis, with MP2's correction to quadruple zeta. A member may never have been made. The check that follows covers only the members that are marked as within it. On 36 measured main-group bond enthalpies (nearly all to H, halogens or alkyls, and none of them to Ga or In), ωB97M-V is off by a mean of 10 kJ/mol (3.1%), and passes the marks that were set beforehand."], "members": [{"member": "SeH(NMe2) (Z = H)", "ωB97M-V": 197.1, "PBE0-D3(BJ)": 195.1, "r²SCAN-D4": 182.0, "ωB97M(2)": 210.8, "CCSD(T)": 205.3}, {"member": "SeMe(NMe2) (Z = Me)", "ωB97M-V": 196.4, "PBE0-D3(BJ)": 192.8, "r²SCAN-D4": 179.8, "ωB97M(2)": 210.4, "CCSD(T)": 205.6}, {"member": "SeCl(NMe2) (Z = Cl)", "ωB97M-V": 225.2, "PBE0-D3(BJ)": 224.7, "r²SCAN-D4": 216.0, "ωB97M(2)": 240.1, "CCSD(T)": 234.2}, {"member": "Se(NMe2)2 (Z = NMe2, dimethylamido)", "ωB97M-V": 178.0, "PBE0-D3(BJ)": 170.1, "r²SCAN-D4": 154.6, "ωB97M(2)": 189.5, "CCSD(T)": 187.1}], "agreement": {"margin": 4.0, "all methods": {"on_each_member's_sign": {"agree": 4, "disagree": 0}, "on_each_pair's_order": {"agree": 5, "disagree": 0, "too_close_to_tell": 1}}, "PBE0-D3(BJ) against ωB97M-V": {"on_each_member's_sign": {"agree": 4, "disagree": 0}, "on_each_pair's_order": {"agree": 5, "disagree": 0, "too_close_to_tell": 1}, "mean_difference": -3.5, "mean_absolute_difference_as_percent_of_the_mean_size": 1.8, "mean_absolute_difference_in_changes_between_members_as_percent_of_their_mean_size": 16.7}, "r²SCAN-D4 against ωB97M-V": {"on_each_member's_sign": {"agree": 4, "disagree": 0}, "on_each_pair's_order": {"agree": 5, "disagree": 0, "too_close_to_tell": 1}, "mean_difference": -16.1, "mean_absolute_difference_as_percent_of_the_mean_size": 8.1, "mean_absolute_difference_in_changes_between_members_as_percent_of_their_mean_size": 31.0}, "ωB97M(2) against ωB97M-V": {"on_each_member's_sign": {"agree": 4, "disagree": 0}, "on_each_pair's_order": {"agree": 5, "disagree": 0, "too_close_to_tell": 1}, "mean_difference": 13.5, "mean_absolute_difference_as_percent_of_the_mean_size": 6.8, "mean_absolute_difference_in_changes_between_members_as_percent_of_their_mean_size": 7.4}, "CCSD(T) against ωB97M-V": {"on_each_member's_sign": {"agree": 4, "disagree": 0}, "on_each_pair's_order": {"agree": 5, "disagree": 0, "too_close_to_tell": 1}, "mean_difference": 8.88, "mean_absolute_difference_as_percent_of_the_mean_size": 4.5, "mean_absolute_difference_in_changes_between_members_as_percent_of_their_mean_size": 2.2}}}, {"quantity": "the length of the bond that breaks, in Å", "methods_and_checks": ["Relaxed in PBE0-D3(BJ), in the DFT code. On 33 measured gas-phase bond lengths, PBE0-D3(BJ) is off by a mean of 0.009 Å (0.5%), and passes the marks that were set beforehand."], "members": [{"member": "SeH(NMe2) (Z = H)", "PBE0-D3(BJ)": 1.839}, {"member": "SeMe(NMe2) (Z = Me)", "PBE0-D3(BJ)": 1.839}, {"member": "SeCl(NMe2) (Z = Cl)", "PBE0-D3(BJ)": 1.777}, {"member": "Se(NMe2)2 (Z = NMe2, dimethylamido)", "PBE0-D3(BJ)": 1.828}]}]}